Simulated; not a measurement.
{"formula": "YP5O14", "space_group": "C2/c", "property": "point defect", "of": {"defect": "S on O's site", "site": ["O", "8f", 0.0769, 0.0655, 0.087]}, "method": {"name": "DD-RSH-CAM supercell at one k-point, with the atoms held where r²SCAN left them after a search in PBEsol, and corrected for its size", "program": "VASP 6.6.1, with our DFT code for the band gap and the permittivities, and pydefect 0.10.1 for the correction"}, "notes": ["Charges from +2 to −2 were calculated, in a supercell of 80 atoms whose images lie 9.1 Å apart. There, at one mean-value k-point, away from Γ, VASP relaxed 18 defect structures with PBEsol, and then, with r²SCAN, the best at each charge that the defect held. A relaxation stops, often at its first step in the second functional, once it is predicted to gain under 4 meV more in the first or 8 meV in the second, and that gain is counted. One that runs out of steps may have up to 50 meV left. The size correction (after Kumagai and Oba) uses a static permittivity of 5.6 to 6.1 by axis. Of three sites it is on the one that is lowest at a charge of 0, by 0.20 and 0.42 eV in PBEsol. Its other charges were started only there, and on another site its levels may differ. Of the 14 sites that O has, only three were calculated.", "An electron that might trap itself beside it wasn't sought. Only the nearest neighbours are listed, so longer bonds may be left out.", "The remaining notes are on the crystal's structure and ground state.", "The gap in r²SCAN is typically 20 to 30% too narrow, by our tests."], "caution": "Some of these results are doubtful; see the notes after them.", "values": {"host_band_gap_eV": 10.35, "stable_charges": null, "transition_levels": [{"charges": "+2/+1", "above_valence_band_eV": 3.17, "below_conduction_band_eV": 7.19}, {"charges": "+1/0", "above_valence_band_eV": 3.43, "below_conduction_band_eV": 6.93}, {"charges": "0/-2", "above_valence_band_eV": null, "below_conduction_band_eV": null}]}, "structure": {"cell": {"a": 12.919, "b": 12.791, "c": 12.467, "beta": 91.43}, "sites": [["Y", "4e", 0, 0.0201, 0.25], ["Y", "4e", 0, 0.4684, 0.25], ["P", "8f", 0.0239, 0.3486, 0.5336], ["P", "8f", 0.146, 0.034, 0.9996], ["P", "8f", 0.1488, 0.1683, 0.6029], ["P", "8f", 0.1779, 0.2483, 0.2605], ["P", "8f", 0.1823, 0.3632, 0.8906], ["O", "8f", 0.0239, 0.3983, 0.4273], ["O", "8f", 0.0602, 0.4028, 0.6327], ["O", "8f", 0.0769, 0.0655, 0.087], ["O", "8f", 0.0855, 0.2393, 0.5223], ["O", "8f", 0.0899, 0.1287, 0.693], ["O", "8f", 0.0918, 0.3019, 0.9437], ["O", "8f", 0.113, 0.038, 0.8863], ["O", "8f", 0.1161, 0.1549, 0.2844], ["O", "8f", 0.1291, 0.3491, 0.2322], ["O", "8f", 0.1527, 0.4516, 0.8219], ["O", "8f", 0.1935, 0.0822, 0.5273], ["O", "8f", 0.2419, 0.2731, 0.8348], ["O", "8f", 0.2441, 0.2375, 0.636], ["O", "8f", 0.2496, 0.3966, 0.9916]], "relaxed_in": "r²SCAN", "starting_structure": "a calculated one from the Materials Project"}, "ground_state": {"method": "r²SCAN", "program": "our DFT code", "energy_above_hull_meV_per_atom": 0, "magnetic_order": "none"}, "notes_on_the_results": {"notes": ["VASP then ran DD-RSH-CAM on five of the defect's structures and on the perfect cell, with the atoms held. Those are the states that were stable in r²SCAN or might become so, and the hybrid hasn't tested any other charge. The valence-band top is the perfect cell's highest level, moved by r²SCAN's step from its k-point to the true top, and the gap of 10.4 eV is DD-RSH-CAM's by our DFT code. DD-RSH-CAM's share of exact exchange falls from 100% at short range to 39% at long range, which is the inverse of the crystal's electronic permittivity, and is half way between at 0.3 Å.", "The study in r²SCAN has these doubts. At a charge of −2, but for the move of the conduction-band bottom to HSE06's, electrons are bound hardly more deeply than in the perfect crystal, if at all, and may lie on the host. So that charge isn't counted. Whether a charge more negative than 0 is stable isn't known, since that turns on an energy that this method can't give. The hybrid ran only on its structures, so a level beside a charge of −2 isn't settled here either.", "As the Fermi level rises through the gap, the defect's charge seems to go from +2 to +1, then 0, then −2. (+2/+1) lies 3.17 eV above the valence-band top and 7.19 eV below the conduction-band bottom. (+1/0) lies 3.43 eV above the valence-band top and 6.93 eV below the conduction-band bottom. (0/−2) isn't settled, and came out 7.74 eV above the valence-band top and 2.61 eV below the conduction-band bottom. It takes more than one electron at once (negative U), and there the charge −1 lies 0.68 eV higher.", "Counting from the valence-band top, the study from r²SCAN's energies, in HSE06's gap of 7.5 eV, has (+2/+1) at 1.21 eV; (+1/0) at 1.73 eV; (0/−2) at 5.66 eV. That puts (+2/+1) 6.28 eV, (+1/0) 5.77 eV and (0/−2) 1.84 eV below HSE06's conduction-band bottom. Not all of that study's levels are settled.", "At a charge of 0, it has 1 P at 1.92 Å and 1 Y at 2.81 Å, where O had 1 P at 1.48 Å and 1 Y at 2.36 Å, and lies 0.6 Å off the site. At a charge of +1, with one unpaired electron and 69% of the atoms' spin on one S, it has 1 P at 2.02 Å and 1 Y at 2.89 Å, where O had 1 P at 1.48 Å and 1 Y at 2.36 Å, and lies 0.6 Å off the site. At a charge of −2, it has 1 P at 1.94 Å, where O had 1 P at 1.48 Å, and lies 0.5 Å off the site, and 2 O atoms have moved 0.8 to 1.0 Å off their sites. At a charge of +2, it has 1 O at 1.73 Å and 1 P at 2.09 Å, where O had 1 P at 1.48 Å, and lies 0.8 Å off the site, and one O atom has moved 0.8 Å towards the defect's site.", "At a charge of −2, DD-RSH-CAM leaves a force of 1.4 eV/Å, net of any in the perfect cell, on an atom, so that state might gain up to some tenths of an eV by relaxing.", "In the study in r²SCAN, the last hole at a charge of +2 is bound hardly more deeply, if at all, than one that traps itself in the perfect crystal, which gains 1.08 eV with its self-interaction avoided. So it may belong or pass to the host, and that charge may not be stable. In our tests on nine oxides of Zn, Cd or main-group metals, DD-RSH-CAM's gap was always wider than the measured one, by 0.7 eV on average. So this gap may be too wide, and levels may lie nearer one edge or both than is given."], "on_the_method": {"known_error": "This sort of defect wasn't checked systematically, but donors' levels deeper than 0.1 eV were 0.4 eV from measured ones on average, and anion vacancies' 0.2 eV."}}, "run_times": {"this_property": ["Our DFT code, r²SCAN DFPT permittivity and Born charges with their ground state (80 atoms, 12 k-points, further k-points of its own for the field's response): 48 s on 16 vCPUs (AMD EPYC).", "Our DFT code, RPA@r²SCAN dielectric matrix at one q-point with its ground state (80 atoms, 1 k-point, 4,296 empty bands, 100 eV screening cutoff): 6.8 min on 16 vCPUs (AMD EPYC).", "Our DFT code, DD-RSH-CAM single point (80 atoms, 9 k-points): 5.1 min on 32 vCPUs (Intel Xeon).", "Our DFT code, DD-RSH-CAM's screened stand-in single point with band energies (80 atoms, 9 k-points, bands at 1 k-point): 8.0 min on 32 vCPUs (Intel Xeon).", "Our DFT code, r²SCAN single point (80 atoms, 12 k-points): 15 s on 16 vCPUs (AMD EPYC).", "Our DFT code, HSE06 single point with band energies (80 atoms, 9 k-points, bands at 1 k-point): 5.8 min on 32 vCPUs (AMD EPYC).", "Our DFT code, r²SCAN single point with band energies (80 atoms, 30 k-points, bands at 4 k-points): 22 s on 16 vCPUs (AMD EPYC).", "Our DFT code, r²SCAN DFPT Γ-point phonons, permittivity and Born charges with their ground state (80 atoms, 12 k-points, further k-points of its own for the field's response): 7.9 min on 16 vCPUs (AMD EPYC).", "pydefect, finite-size charge corrections, 21 runs: 2 to 3 s each on 4 vCPUs, summing to 43 s.", "Its runs, timed or not, include those on the perfect crystal, and the semilocal search for the defect's structures."]}}